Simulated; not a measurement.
{"formula": "Y2Ti3Sn4", "space_group": "Pnma", "property": "electric field gradients and quadrupole couplings", "method": {"name": "r²SCAN", "program": "dft", "known_error": "In our tests on 74 crystals, none a known magnet or with a U, 83 quadrupole couplings lay typically 10% from the measured ones, but small ones can be far off, and in four salts with nearly degenerate d orbitals Fe's Mössbauer splittings were mostly 1.6 to 3 times too large."}, "notes": ["The gradients are for atoms at rest. Vzz is the tensor's principal value of largest size. A coupling is the size of eQVzz/h, for the isotope's tabulated quadrupole moment Q (Stone, IAEA, INDC(NDS)-0833, 2021). A site's number counts its element's sites in the structure's order.", "Spin–orbit coupling is left out, which can move the gradients at and beside Sn. In our tests it moved some heavy elements' by next to nothing, and Bi's in Bi₂Se₃ by over half.", "The gradients are those of the magnetic state, whose order, uneven filling of the orbitals or slight distortion can give a site a gradient or an asymmetry that the structure's symmetry forbids. Where it makes a site's atoms differ, the largest is given. An NQR line leaves out the hyperfine field of that order, which would split it.", "The remaining notes are on the crystal's structure and ground state.", "r²SCAN can give a metal moments that are too large, or that the real one lacks, and can choose the wrong order."], "caution": "Some of these results are doubtful; see the notes after them.", "values": {"sites": {"Y": {"Vzz_1e21_V_per_m2": -1.26, "asymmetry": 0.71}, "Ti1": {"Vzz_1e21_V_per_m2": -0.7, "asymmetry": 0.06, "Vzz_axis": "towards a neighbouring Sn", "isotope": "49Ti", "quadrupole_coupling_size_MHz": 4.17, "highest_NQR_line_MHz": 0.893}, "Ti2": {"Vzz_1e21_V_per_m2": 1.37, "asymmetry": 0.8, "Vzz_axis": "at 52° to its shortest bond (to Sn)", "isotope": "49Ti", "quadrupole_coupling_size_MHz": 8.2, "highest_NQR_line_MHz": 1.64}, "Sn1": {"Vzz_1e21_V_per_m2": 7.6, "asymmetry": 0.07}, "Sn2": {"Vzz_1e21_V_per_m2": 13.6, "asymmetry": 0.16}, "Sn3": {"Vzz_1e21_V_per_m2": 10.4, "asymmetry": 0.37}}}, "structure": {"cell": {"a": 7.48, "b": 14.291, "c": 7.618}, "sites": [["Y", "8d", 0.0131, 0.0931, 0.1745], ["Ti", "4c", 0.1684, 0.25, 0.5142], ["Ti", "8d", 0.1551, 0.6282, 0.3397], ["Sn", "4c", 0.0368, 0.25, 0.8713], ["Sn", "4c", 0.3164, 0.25, 0.1464], ["Sn", "8d", 0.1813, 0.0441, 0.547]], "relaxed_in": "r²SCAN", "starting_structure": "a guess, made by putting other elements into another crystal's structure, and relaxing or resizing it with learned potentials"}, "ground_state": {"method": "r²SCAN", "program": "dft", "energy_above_hull_meV_per_atom": 0, "magnetic_order": "ferromagnetic"}, "notes_on_the_results": {"notes": ["At Y, Sn1, Sn2 and Sn3, a coarser mesh of k-points may change the gradient by up to a quarter, or by 0.04 × 10²¹ V/m² where it is small.", "Where the asymmetry is near 1, Vzz's sign and axis say little."]}, "run_times": {"this_property": ["r²SCAN single point with electric field gradients, 2 runs (36 atoms, spin-polarised): 2.5 min (64 k-points) and 4.5 min (144 k-points) on 16 vCPUs (Intel Xeon)."]}}